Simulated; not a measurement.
{"subject": "a clean grain boundary", "material": "Hf (hcp)", "boundary": "(11-25)[1-100] symmetric tilt boundary", "method": "Plane-wave PAW DFT in our DFT code, at 0 K, without vibrations or spin–orbit coupling. The cell is a periodic bicrystal of 64 atoms, with two equivalent boundaries about 14 Å apart. r²SCAN relaxed its atoms (to 0.01 eV/Å, from a shaken start in place of the program's test for saddles) and its third vector, with the other two held at r²SCAN's bulk lattice. The boundary's energy is the bicrystal's excess over the perfect crystal, on the same k-points in the plane. The work of separation is the energy to part one boundary into two faces in the same repeat, so it has no plastic work and no larger reconstruction. The faces are as the cut leaves them, and may keep part of the boundary. r²SCAN relaxed the faces on a coarser mesh, and their energy is on the bicrystal's. The values in PBEsol and RPBE are single points on r²SCAN's structures, scaled evenly to each method's own bulk volume. The bicrystal's mesh has 64 k-points, a Gaussian smearing of 0.15 eV is extrapolated to none, and the smooth cutoff's middle is 450 eV in r²SCAN, 450 eV in PBEsol and 450 eV in RPBE. The search for lower electronic states was on for these energies.", "search": "Potentials only proposed the structures. 10,273 trials, many with annealing, varied the grains' slide and the boundary's number of atoms, in repeats of up to 2 coincidence cells. Most ran on the learned potential NEP89, and the learned potential PET-MAD ranked the best. The first two searches, which were independent, ended on the same energy. r²SCAN relaxed 4 candidates, and this is the lowest that ended soundly, or the simplest within 0.003 J/m² plus 0.7% of it. The cut is the weakest that the potential found among 45 flat and wavy ones, with the two weakest compared in r²SCAN.", "lab_check": "This sort missed its lab check, of clean boundaries in metals. The median of three of our higher-energy boundaries stood for a polycrystal. The energies were measured hot, and ours are at 0 K. Works of separation are unchecked.", "our_tests": "These are of samples from all our crystals. Of 62 boundaries searched again, about three times as long and from other seeds, 4 fell by 3 to 5% in energy and no other by over 1%. In 30, grains 1.7 times as thick changed the energy by 1.3% on average (at most 6.5%), and the excess volume by 0.03 Å (10% of its mean). Relaxing 13 again, with no symmetry and the program's own tolerances and test for saddles, left 12 within 0.5%, while one grain of the other transformed. On six, VASP's r²SCAN was within 3% of our DFT code's in the work of separation, and in the energy within 4%, or 0.003 J/m² for a twin of 0.02.", "doubts": ["Some of these results are doubtful; see the notes after them."], "geometry": {"relation": "The upper grain is the lower one turned by 180° about the boundary's normal.", "disorientation_deg": 65, "lower_grain's_directions": {"x": "[1-100]", "y": "[5 5 -10 -6]"}, "r²SCAN_lattice_constants_A": [3.198, 3.198, 5.047], "in_series": ["symmetric tilt about [1-100], at 65° (the tilt angle, which is 0° on (0001))"]}, "boundary_energy_J_m2": {"r²SCAN": 0.902, "PBEsol": 0.851, "RPBE": 0.839}, "work_of_separation_J_m2": {"r²SCAN": 3.52, "PBEsol": 3.55, "RPBE": 2.92}, "agreement": "The methods agree on the sign of the boundary's energy, and span 7% of r²SCAN's value. The methods agree on the sign of the work of separation, and span 18% of r²SCAN's value.", "r²SCAN_plain_faces": {"about": "r²SCAN relaxed the perfect crystal's slab, 14 Å thick or more and in its smallest repeat, at the flat cut on this plane that the potential found weakest. Where the grains' planes differ, it's the mean of their two slabs. The work to those faces is the work of that cleaving less the boundary's energy.", "work_of_cleaving_the_perfect_crystal_J_m2": 4.4, "work_of_separation_to_those_faces_J_m2": 3.5}, "r²SCAN_form": {"about": "A bond joins atoms within 3.84 Å. An atom is disturbed if its nearest shells, of twelve or more atoms, lie, as a root mean square, over a tenth of the shortest bond from their places in either grain. A hole's radius is the distance from its middle to the nearest nucleus. Counts are for one boundary.", "excess_volume_A3_per_A2": 0.15, "repeat_in_coincidence_cells": 1, "repeat's_area_A2": 52.4, "the_boundary's_plane_is": "a mirror", "disturbed_atoms_per_nm2": 30.5, "net_bonds_missing_per_nm2": 9.5, "bonds_cut_in_separation_per_nm2": 38.2, "shortest_distances_A": {"bicrystal": {"Hf–Hf": 2.82}, "bulk": {"Hf–Hf": 3.13}}, "roomiest_hole's_radius_A": {"bicrystal": 2.42, "bulk": 2.24}}, "r²SCAN_sites": {"about": "The 12 most disturbed of the boundary's unlike sites, and then the bulk's.", "columns": ["element", "height_over_the_boundary_A", "in_each_repeat", "bonds", "shortest_bond_A", "mean_bond_A", "voronoi_volume_A3"], "rows": [["Hf", 0.0, 1, 9, 2.9, 2.99, 21.3], ["Hf", 0.0, 1, 11, 2.93, 3.28, 25.3], ["Hf", 0.0, 1, 10, 2.93, 3.08, 22.2], ["Hf", 0.0, 1, 14, 3.0, 3.3, 23.8], ["Hf", 1.41, 2, 11, 2.82, 3.11, 21.8], ["Hf", 1.57, 2, 11, 2.95, 3.14, 22.5], ["Hf", 2.7, 2, 11, 2.9, 3.12, 21.7], ["Hf", 1.83, 2, 12, 3.0, 3.24, 23.9], ["Hf", 3.38, 2, 12, 3.06, 3.25, 24.0], ["Hf", 2.89, 2, 12, 3.0, 3.17, 22.2], ["Hf", 3.18, 2, 12, 2.93, 3.18, 22.5], ["Hf", 4.61, 2, 12, 3.05, 3.16, 22.3], ["Hf", "bulk", null, 12, 3.13, 3.16, 22.4]]}, "r²SCAN_other_forms": [{"repeat_in_coincidence_cells": 1, "boundary_energy_J_m2": 0.917, "excess_volume_A3_per_A2": 0.17}, {"repeat_in_coincidence_cells": 1, "boundary_energy_J_m2": 0.942, "excess_volume_A3_per_A2": 0.17}], "r²SCAN_structure": {"about": "The relaxed bicrystal, in Cartesian Å. One boundary lies at z = 13.80, and the other at about 0.", "cell": [[5.54, 0.0, 0.0], [-2.77, 9.456, 0.0], [0.0, 0.0, 27.608]], "atoms": ["Hf 1.88 0.70 0.00", "Hf 0.78 5.94 0.00", "Hf 4.70 1.79 0.00", "Hf 3.60 4.68 0.00", "Hf -1.78 7.34 1.41", "Hf 1.50 3.31 1.57", "Hf 1.01 8.72 1.83", "Hf -0.88 4.77 2.70", "Hf 0.89 0.68 2.89", "Hf 1.84 6.02 3.18", "Hf 3.69 1.96 3.38", "Hf -0.93 7.47 4.25", "Hf 1.02 3.34 4.61", "Hf 1.86 8.79 4.91", "Hf 3.65 4.73 5.49", "Hf 1.88 0.67 5.88", "Hf 0.94 6.08 6.20", "Hf 4.60 2.00 6.56", "Hf -1.83 7.46 7.25", "Hf 1.83 3.38 7.60", "Hf 0.89 8.78 7.93", "Hf -0.88 4.72 8.31", "Hf 0.91 0.66 8.90", "Hf 1.75 6.12 9.19", "Hf 3.70 1.99 9.56", "Hf -0.92 7.50 10.42", "Hf 0.93 3.44 10.62", "Hf 1.88 8.77 10.91", "Hf 3.65 4.69 11.11", "Hf 1.76 0.74 11.98", "Hf 1.27 6.15 12.24", "Hf 4.55 2.12 12.40", "Hf 0.89 8.76 13.80", "Hf 1.99 3.51 13.80", "Hf -1.93 7.66 13.80", "Hf -0.83 4.78 13.80", "Hf 4.55 2.12 15.21", "Hf 1.27 6.15 15.37", "Hf 1.76 0.74 15.63", "Hf 3.65 4.69 16.50", "Hf 1.88 8.77 16.70", "Hf 0.93 3.44 16.98", "Hf -0.92 7.50 17.18", "Hf 3.70 1.99 18.05", "Hf 1.75 6.12 18.42", "Hf 0.91 0.66 18.71", "Hf -0.88 4.72 19.30", "Hf 0.89 8.78 19.68", "Hf 1.83 3.38 20.01", "Hf -1.83 7.46 20.36", "Hf 4.60 2.00 21.05", "Hf 0.94 6.08 21.41", "Hf 1.88 0.67 21.73", "Hf 3.65 4.73 22.11", "Hf 1.86 8.79 22.70", "Hf 1.02 3.34 22.99", "Hf -0.93 7.47 23.36", "Hf 3.69 1.96 24.23", "Hf 1.84 6.02 24.43", "Hf 0.89 0.68 24.72", "Hf -0.88 4.77 24.91", "Hf 1.01 8.72 25.78", "Hf 1.50 3.31 26.04", "Hf -1.78 7.34 26.20"]}, "notes_on_the_results": {"doubts": ["Few or none of the search's random starts led straight to this form, so a lower one may well exist.", "The grains are distorted even in their middles (an atom's neighbours lie up to 0.17 Å from their places), so the two boundaries interact. ", "Its other forms may differ from it only in their grains' thickness.", "In r²SCAN the cleaved cell is spin-polarised."]}, "run_times": ["search for the boundary's low forms, on the learned potential NEP89 (in LAMMPS) and the learned potential PET-MAD, 4 runs: 695 to 1,101 s each on 16 vCPUs (AMD EPYC).", "r²SCAN relaxation of the bulk, in our DFT code (2 atoms): 24 s on 16 vCPUs (AMD EPYC).", "r²SCAN relaxation of one form of the boundary, with single points of it and of the perfect crystal, in our DFT code, 4 runs (60 to 68 atoms): 438 to 987 s each on 16 vCPUs (AMD EPYC, Intel Xeon).", "r²SCAN single points of the bicrystal and the perfect crystal, in our DFT code (64 atoms): 5,505 s on 16 vCPUs (Intel Xeon).", "search for the weakest cut, on the learned potential PET-MAD (64 atoms): 43 s on 16 vCPUs (AMD EPYC).", "r²SCAN relaxation and single point of the cleaved cell, in our DFT code, 2 runs (64 atoms): 7,686 to 25,692 s each on 16 vCPUs (AMD EPYC, Intel Xeon).", "PBEsol relaxation of the bulk, in our DFT code (2 atoms): 19 s on 16 vCPUs (AMD EPYC).", "PBEsol single points of the bicrystal and the perfect crystal, in our DFT code (64 atoms): 27 s on one H100.", "PBEsol single point of the cleaved cell, in our DFT code (64 atoms): 34 s on one H100.", "RPBE relaxation of the bulk, in our DFT code (2 atoms): 31 s on 16 vCPUs (Intel Xeon).", "RPBE single points of the bicrystal and the perfect crystal, in our DFT code (64 atoms): 27 s on one H100.", "RPBE single point of the cleaved cell, in our DFT code (64 atoms): 66 s on one H100.", "r²SCAN single points of the bicrystal and the perfect crystal, in our DFT code, 2 runs (60 to 68 atoms): 63 to 64 s each on one H100.", "search for the perfect crystal's weakest flat cut, on the learned potential PET-MAD (34 atoms): 31 s on 8 vCPUs (AMD EPYC).", "r²SCAN relaxation and single point of the cleaved cell, in our DFT code (34 atoms): 109 s on one H100."]}